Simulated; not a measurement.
{"formula": "HgCdTe2", "space_group": "Cm", "property": "effective masses", "method": {"name": "r²SCAN+rVV10 without spin–orbit coupling or phonons, as the bare bands' conductivity masses, averaged over each edge's carriers at 300 K", "program": "The DFT code and BoltzTraP2 26.3.1"}, "notes": ["A carrier's mass is the harmonic mean over directions.", "The distance to the next band is the least at one k-point, among the states within 0.1 eV of the edge.", "A density-of-states mass gives the effective density of states at 300 K, and can lie under the conductivity mass where a band isn't parabolic.", "Spin–orbit coupling on its heavy atoms can change the masses markedly.", "The remaining notes are on the crystal's structure and ground state.", "The ground state's two gaps alone don't show whether spin–orbit coupling has inverted the bands.", "With spin–orbit coupling a gap in r²SCAN+rVV10 is usually too narrow, unless the bands are inverted, so it needn't be nearer the real one than the gap without."], "caution": "Some of these results are doubtful; see the notes after them.", "structure": {"cell": {"a": 17.09, "b": 4.605, "c": 7.965, "beta": 117.7}, "sites": [["Hg", "2a", 0, 0, 0], ["Hg", "2a", 0.25, 0, 0.5845], ["Cd", "2a", 0.4999, 0, 0.4989], ["Cd", "2a", 0.7499, 0, 0.0842], ["Te", "2a", 0.1871, 0, 0.1875], ["Te", "2a", 0.437, 0, 0.77], ["Te", "2a", 0.6866, 0, 0.688], ["Te", "2a", 0.9367, 0, 0.271]], "relaxed_in": "r²SCAN+rVV10", "starting_structure": "a calculated one from the Alexandria database"}, "values": {"electron_mass_mₑ": 0.042, "electron_masses_by_direction_mₑ": {"at 28° from the normal to the ab plane": 0.041, "along b": 0.041, "at 28° from a": 0.043}, "electron_density_of_states_mass_mₑ": 0.036, "effective_density_of_conduction_states_at_300_K_per_cm3": 1.7e+17, "conduction_bottom_at": "Γ", "distance_to_the_next_conduction_band_eV": 0.82, "hole_mass_mₑ": 0.77, "hole_masses_by_direction_mₑ": {"along b": 0.67, "at 2° from c": 0.7, "at 2° from the normal to the bc plane": 1.0}, "hole_density_of_states_mass_mₑ": 1.1, "effective_density_of_valence_states_at_300_K_per_cm3": 2.8e+19, "valence_top_at": "Γ", "distance_to_the_next_valence_band_eV": 0.0}, "ground_state": {"method": "r²SCAN+rVV10", "program": "dft", "energy_above_hull_meV_per_atom": 9, "magnetic_order": "none"}, "notes_on_the_results": {"notes": ["Spin–orbit coupling may invert these bands, which would make these masses false.", "The remaining notes are on the crystal's structure and ground state.", "Another structure of this formula, one from the Materials Project in space group R3m, lies 5 meV per atom below the crystal.", "In r²SCAN+rVV10, a gap as narrow as this crystal's is often half the real one, or less."], "on_the_method": {"known_error": "Spin–orbit coupling takes much of this crystal's gap, so these masses can be far off, which our tests don't cover."}}, "run_times": {"this_property": ["r²SCAN+rVV10 single point with band energies, 6 runs (8 atoms, 80 k-points): from 18 s (bands at 60 k-points) to 79 s (bands at 175 k-points) on 16 vCPUs, summing to 3.1 min.", "BoltzTraP2, band interpolation and Boltzmann transport (8 atoms, 5 bands, 625 irreducible k-points): 20 s on 4 vCPUs (Intel Xeon).", "Together these used 51 vCPU-minutes."]}}